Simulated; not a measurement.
{"formula": "Hf2CrMn3", "space_group": "R-3m", "property": "magnetic ground state among collinear orders", "method": {"name": "r²SCAN", "program": "dft", "known_error": "On metals of V to Ni other than oxides and halides in our tests, it told rightly whether a magnet has a net moment or is an antiferromagnet in 82 of 96, made strong magnets' net moments 14% too large on average, and gave moments to 13 of 22 that have no magnetic order. Its competing phases and elements may have used any of our builds. Put on one zero, their energies agreed within 0.13 meV per atom in nine of ten, but about one magnetic run in fifty ended in another state."}, "notes": ["The moments are spins alone, and a site's is that within a sphere whose radius is about 0.4 of its atom's shortest bond.", "The values with spin–orbit coupling rest on a further run, with no atom moved and the spins started along c. All the others leave it out.", "The polarisation is averaged over about 0.1 eV.", "Moments that are too large can reverse the polarisation's sign, as they do in iron.", "In our tests r²SCAN made most magnetic metals' net moments too large, a few by over half. A weak moment can be several times too large, and even a large one may not be real."], "caution": "Some of these results are doubtful; see the notes after them.", "structure": {"cell": {"a": 5.189, "c": 11.98}, "sites": [["Hf", "6c", 0, 0, 0.3754], ["Cr", "3a", 0, 0, 0], ["Mn", "9d", 0.5, 0, 0.5]], "relaxed_in": "r²SCAN", "starting_structure": "a calculated one from the Alexandria database"}, "values": {"magnetic_order": "ferrimagnetic", "kind_of_order_is_decided_in_this_method": true, "net_moment_μB_per_formula_unit": 3.5, "magnetisation_T": 0.44, "site_moments_μB": {"Hf": -0.48, "Cr": -2.59, "Mn": 2.68}, "spin_polarisation_at_fermi_level_percent": 9, "with_spin_orbit": {"sizes_of_spin_moments_μB": {"Hf": 0.48, "Cr": 2.6, "Mn": 2.7}, "net_spin_moment_μB_per_formula_unit": 3.57}, "without_it_on_the_same_k_points": {"sizes_of_spin_moments_μB": {"Hf": 0.48, "Cr": 2.6, "Mn": 2.7}, "net_spin_moment_μB_per_formula_unit": 3.55}, "list_of_orders": [{"order": "the ground state's order (spins opposed in all of the Cr–Mn pairs at 2.50 Å and none of the Mn–Mn pairs at 4.27 Å)", "energy_meV_per_magnetic_atom": 0}, {"order": "spins opposed in 5/6 of the Cr–Mn pairs at 2.50 Å and 1/3 of the Mn–Mn pairs at 4.27 Å", "energy_meV_per_magnetic_atom": 92}, {"order": "spins opposed in 2/3 of the Cr–Mn pairs at 2.50 Å and 2/3 of the Mn–Mn pairs at 4.27 Å", "energy_meV_per_magnetic_atom": 111}]}, "ground_state": {"method": "r²SCAN", "program": "dft", "energy_above_hull_meV_per_atom": 0}, "notes_on_the_results": {"notes": ["By their coarse meshes of k-points, the list's energies can be several meV off.", "Spins are opposed in all of the Cr–Mn pairs at 2.50 Å and in none of the Mn–Mn pairs at 2.59 Å.", "This is the lowest state found from 16 collinear starts. The list's distances and energies, per Cr or Mn atom, are from rougher runs with fewer k-points, on the structure relaxed from parallel spins. Some spins of a parallel start turned over by themselves, so there is no relaxed parallel state to compare with. The list leaves out further states, from +131 up."]}}